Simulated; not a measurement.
{"formula": "Pr2Ti3O8Cl2", "space_group": "Pbcn", "property": "effective masses", "method": {"name": "r²SCAN without spin–orbit coupling or phonons, as the bare bands' conductivity masses, averaged over each edge's carriers at 300 K", "program": "Our DFT code and BoltzTraP2 26.3.1"}, "notes": ["A carrier's mass is the harmonic mean over directions.", "The distance to the next band is the least at one k-point, among the states within 0.1 eV of the edge.", "A density-of-states mass gives the effective density of states at 300 K, and can lie under the conductivity mass where a band isn't parabolic.", "Real 4f levels, which are left out, can lie within the gap, and then take the place of a band edge.", "Values are capped at 50 mₑ. A heavier mass is only rough, and the interpolation's noise can make it far too light.", "Coordinates of k are in the reciprocal axes of the conventional cell.", "The remaining notes are on the crystal's structure and ground state.", "Pr is calculated as trivalent, with its 4f electrons held in the core, so their moment and levels are left out. Its PAW file is pslibrary's, regenerated with an added f projector that was set by agreement with VASP.", "Pr's filled 4f level can really lie above the anions' bands, and narrow the gap greatly.", "The gap in r²SCAN is usually too narrow, unless a real 4f level lies inside it."], "caution": "Some of these results are doubtful; see the notes after them.", "values": {"electron_mass_mₑ": 15, "electron_masses_by_direction_mₑ": {"along c": 5.0, "along b": "over 50", "along a": "over 50"}, "electron_density_of_states_mass_mₑ": 12, "effective_density_of_conduction_states_at_300_K_per_cm3": 1e+21, "conduction_bottom_at": "zone-boundary point k = (0.5, 0.5, 0)", "distance_to_the_next_conduction_band_eV": 0.0, "hole_mass_mₑ": 2.2, "hole_masses_by_direction_mₑ": {"along a": 1.1, "along c": 2.8, "along b": 12}, "hole_density_of_states_mass_mₑ": 2.5, "effective_density_of_valence_states_at_300_K_per_cm3": 9.7e+19, "valence_top_at": "Γ", "distance_to_the_next_valence_band_eV": 0.0}, "structure": {"cell": {"a": 14.832, "b": 11.682, "c": 5.051}, "sites": [["Pr", "8d", 0.1613, 0.1377, 0.0218], ["Ti", "4c", 0, 0.5906, 0.25], ["Ti", "8d", 0.1625, 0.4237, 0.1283], ["O", "8d", 0.0766, 0.4552, 0.4377], ["O", "8d", 0.081, 0.3198, 0.9252], ["O", "8d", 0.2202, 0.3, 0.2482], ["O", "8d", 0.237, 0.4693, 0.8291], ["Cl", "8d", 0.0748, 0.1039, 0.5169]], "relaxed_in": "r²SCAN", "starting_structure": "a calculated one from the Materials Project"}, "ground_state": {"method": "r²SCAN", "program": "our DFT code", "energy_above_hull_meV_per_atom": 0, "magnetic_order_without_4f_moments": "none"}, "notes_on_the_results": {"notes": ["The conduction band comes within 0.02 eV of its bottom at Γ too.", "Electrons, whose edge lies at the zone-boundary point k = (0.5, 0.5, 0): 5.05 mₑ along c, 180 along b and 520 along a, with a harmonic mean of 14.6. Their band comes within 0.02 eV of that edge at Γ, where the gap counts as direct. Their density-of-states mass, with all bands and valleys, is 11.7 mₑ. Two bands meet at the edge, to within 5 meV."], "on_the_method": {"known_error": "We have no test on bands as narrow as its electrons', whose masses depend strongly on the functional, and whose real carriers often hop as small polarons."}}, "run_times": {"this_property": ["Our DFT code, r²SCAN single point with band energies, 7 runs (60 atoms, 12 k-points): from 13 s (bands at 1 k-point) to 4.5 min (bands at 320 k-points) on 16 vCPUs (AMD EPYC), summing to 13 min.", "BoltzTraP2, band interpolation and Boltzmann transport (60 atoms, 23 bands, 375 irreducible k-points): 15 s on 4 vCPUs (Intel Xeon).", "Together these used 3.5 vCPU-hours."]}}